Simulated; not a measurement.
{"formula": "N2O3", "space_group": "P2_12_12_1", "property": "orbital make-up of the electronic states", "method": {"name": "r²SCAN+rVV10, with Löwdin's projections of the states", "program": "our DFT code", "known_error": "In our tests on 61 crystals, our DFT code and VASP agreed within 0.05 eV on a centre and 1 point on a share nine times in ten, but another choice of orbitals often changes a share by 10 to 60% of itself, and typically moves a centre by 0.1 eV, or by 0.3 for an early metal's d and 0.7 for a metal's p."}, "notes": ["Our DFT code projects the states on free atoms' orbitals, made orthogonal by Löwdin's method, and our own script averages over energy, so counts and shares are approximate.", "A shell's centre is the mean energy of the middle 80% of its filled states, over all its element's atoms, and its marks are the means around their 10% and 90% points. Its count includes its share of the bonds, so a formally empty shell has one too.", "What a shell has below the lowest energy that is counted, as in the 2s bands of N, O and F, is left out, so its count can be short.", "Energies are from the valence-band top, and states are counted down to −12 eV. A shell may have gaps between its marks, so its centre is a mean and needn't be a level. Weight in a distant band can pull a mark far out, and the centre too.", "The shares of the highest filled and the lowest empty state are means over any states that are degenerate with them. Those within 0.3 eV can differ, since a flatter band nearby can outweigh that state.", "The rest of the states lies in shells that aren't named, such as most elements' outer s, or in no orbital, as between the atoms."], "caution": "The crystal's structure or ground state is in some doubt; see the notes after the results.", "values": {"filled_shells": {"N 2p": {"electrons_per_atom": 2.4, "centre_eV": -7.25, "lower_mark_eV": -9.2, "upper_mark_eV": -2.1}, "O 2p": {"electrons_per_atom": 4.1, "centre_eV": -5.25, "lower_mark_eV": -9.3, "upper_mark_eV": -1.0}}, "shares_within_0.3_eV_of_the_valence_band_top_percent": {"O 2p": 64, "N 2p": 27, "the rest": 9}, "shares_within_0.3_eV_of_the_conduction_band_bottom_percent": {"N 2p": 57, "O 2p": 42, "the rest": 1}, "shares_of_the_highest_filled_state_percent": {"O 2p": 63, "N 2p": 28, "the rest": 9}, "shares_of_the_lowest_empty_state_percent": {"N 2p": 56, "O 2p": 42, "the rest": 1}}, "structure": {"cell": {"a": 5.013, "b": 6.192, "c": 8.493}, "sites": [["N", "4a", 0.0824, 0.006, 0.3464], ["N", "4a", 0.0828, 0.8505, 0.877], ["O", "4a", 0.0236, 0.4066, 0.5022], ["O", "4a", 0.0051, 0.72, 0.7819], ["O", "4a", 0.0646, 0.891, 0.4482]], "relaxed_in": "r²SCAN+rVV10", "starting_structure": "a calculated one from the Materials Project"}, "ground_state": {"method": "r²SCAN+rVV10", "program": "our DFT code", "energy_above_hull_meV_per_atom": 168, "magnetic_order": "none"}, "notes_on_the_results": {"notes": ["The remaining notes are on the crystal's structure and ground state.", "Learned potentials relaxed some other structures of this formula and put them higher, and DFT didn't calculate them, so one may still be lower.", "In our tests on crystals of molecules, so narrow a gap in r²SCAN+rVV10 was typically 25 to 40% narrower than HSE06's, which may itself be too narrow."]}, "run_times": {"this_property": ["Our DFT code, r²SCAN+rVV10 single point with density of states (20 atoms, 60 k-points, 693-point k-mesh for the density of states): 22 s on 16 vCPUs (AMD EPYC)."]}}